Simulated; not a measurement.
{"formula": "K3MoO(SH)S3", "space_group": "Pmn2_1", "property": "electric field gradients and quadrupole couplings", "method": {"name": "r²SCAN+rVV10", "program": "dft", "known_error": "In our tests on 74 crystals, 83 quadrupole couplings of various elements lay typically 10% from the measured ones, and within 25% four times in five, though small ones can be far off."}, "notes": ["The gradients are for atoms at rest. Vzz is the tensor's principal value of largest size. A coupling is the size of eQVzz/h, for the isotope's tabulated quadrupole moment Q (Stone, IAEA, INDC(NDS)-0833, 2021). A site's number counts its element's sites in the structure's order.", "Our tests had no ²H. Where water or a CH₃, NH₃ or NH₄ group turns, a measured coupling is an average, and can be far smaller.", "The remaining notes are on the crystal's structure and ground state.", "The gap in r²SCAN+rVV10 is typically 20 to 30% too narrow, by our tests."], "caution": "Some of these results are doubtful; see the notes after them.", "structure": {"cell": {"a": 9.506, "b": 6.329, "c": 8.021}, "sites": [["K", "2a", 0, 0.0014, 0], ["K", "4b", 0.229, 0.6087, 0.2578], ["Mo", "2a", 0, 0.9964, 0.5101], ["O", "2a", 0, 0.8694, 0.3184], ["H", "2a", 0, 0.593, 0.8258], ["S", "2a", 0, 0.3423, 0.4796], ["S", "2a", 0, 0.4985, 0.9764], ["S", "4b", 0.1883, 0.8993, 0.6515]], "relaxed_in": "r²SCAN+rVV10", "starting_structure": "a calculated one from the Materials Project"}, "values": {"sites": {"K1": {"Vzz_1e21_V_per_m2": -1.4, "asymmetry": 0.72, "Vzz_axis": "at 53° to its shortest bond (to O)", "isotope": "39K", "quadrupole_coupling_size_MHz": 2.04, "highest_NQR_line_MHz": 1.11}, "K2": {"Vzz_1e21_V_per_m2": -1.59, "asymmetry": 0.27, "Vzz_axis": "at 41° to its shortest bond (to O)", "isotope": "39K", "quadrupole_coupling_size_MHz": 2.31, "highest_NQR_line_MHz": 1.17}, "Mo": {"Vzz_1e21_V_per_m2": -1.96, "asymmetry": 0.78, "isotope": "95Mo", "quadrupole_coupling_size_MHz": 1.04, "highest_NQR_line_MHz": 0.285}, "O": {"Vzz_1e21_V_per_m2": -0.59, "asymmetry": 0.69, "isotope": "17O", "quadrupole_coupling_size_MHz": 0.363, "highest_NQR_line_MHz": 0.101}, "H": {"Vzz_1e21_V_per_m2": 2.2, "asymmetry": 0.0, "isotope": "2H", "quadrupole_coupling_size_MHz": 0.152, "highest_NQR_line_MHz": 0.114}, "S1": {"Vzz_1e21_V_per_m2": -2.86, "asymmetry": 0.71, "isotope": "33S", "quadrupole_coupling_size_MHz": 4.79, "highest_NQR_line_MHz": 2.59}, "S2": {"Vzz_1e21_V_per_m2": 18.8, "asymmetry": 0.03, "isotope": "33S", "quadrupole_coupling_size_MHz": 31.5, "highest_NQR_line_MHz": 15.7}, "S3": {"Vzz_1e21_V_per_m2": 2.51, "asymmetry": 0.98, "isotope": "33S", "quadrupole_coupling_size_MHz": 4.22, "highest_NQR_line_MHz": 2.42}}}, "ground_state": {"method": "r²SCAN+rVV10", "program": "dft", "energy_above_hull_meV_per_atom": 0, "magnetic_order": "none"}, "notes_on_the_results": {"notes": ["Where the asymmetry is near 1, Vzz's sign and axis say little."]}, "run_times": {"this_property": ["r²SCAN+rVV10 single point with electric field gradients (20 atoms, 72 k-points): 21 s on 16 vCPUs (AMD EPYC)."]}}